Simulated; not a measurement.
{"conductor": "Rh (fcc)", "boundary": "Σ11 (332)[1-10] symmetric tilt boundary", "disorientation_deg": 50.5, "series": ["The resistance of grain boundaries in Rh (fcc): symmetric tilt about [1-10]", "The resistance of grain boundaries in Rh (fcc): the misorientation of the (113) twin, on other planes through [1-10]", "The resistance of the Σ11 (332)[1-10] symmetric tilt boundary in cubic conductors"], "method": "Landauer transmission at zero bias between two semi-infinite perfect crystals, from plane-wave PAW DFT in our DFT code, in r²SCAN, PBEsol and LAK (the meta-GGA of Lebeda, Aschebrock and Kümmel), all on one structure. The junction's potential comes from a slab of 118 atoms, with about 15 Å or more of each crystal, k-points that span 38 Å or more, a Gaussian smearing of 0.1 eV and no search for lower electronic states. The program then solved that slab again with Fermi–Dirac occupations at 300 K, on k-points that it chose for an error of 1% in the resistance (75 inequivalent ones in r²SCAN, where the table of runs counts the first run's). Each crystal's potential comes from a bulk run of its own. The plane waves fade out smoothly around 450 eV in r²SCAN, 360 eV in PBEsol and 570 eV in LAK. The conductance per area, G, is averaged over the electrons' energies at 300 K, with the atoms at rest, and is summed over 348 inequivalent k-points in r²SCAN, which the program refined. With G₁ and G₂ the perfect crystals' ballistic conductances, the specific resistance is 1/G − (1/G₁ + 1/G₂)/2, a formula that takes the arriving electrons' directions to be randomised. 1 fΩ m² is 10⁻¹⁵ Ω m².", "structure_found_by": "The clean boundary is flat, ordered and at 0 K. 1,268 trials on interatomic potentials, ranked by the learned potential PET-MAD, proposed its forms. r²SCAN relaxed the best in a periodic bicrystal, whose boundaries are about 12 Å apart, and this is the lowest that ended soundly, or the simplest that ties with it. It was then set between two perfect crystals at r²SCAN's lattice, which were held at the offset of that bicrystal's grains, and r²SCAN relaxed the 18 Å between them again, in a slab with about 7 Å or more of each.", "tests": "On 15 ordered grain boundaries in 11 conductors, 25 Å of each crystal in the slab changed the resistance by at most 0.5%. Relaxing a region about 10 Å thicker around each of those boundaries changed its resistance by at most 2%. As a second code, SIESTA with TBtrans repeated 200 of our smaller ordered boundaries in PBEsol, on the same structures and by the same formula. Of those, 95 had a guest, and 183 were drawn at random. It gave no result on 2 more. Our DFT code's whole resistance differed from SIESTA's by a median 1.3%, and by at most 20%.", "lab_check": "This method missed its lab check. As a share of what measured polycrystals show for each boundary crossed, which is itself uncertain by up to twofold, the median resistance of clean coincidence boundaries was about 90% in Al, 20% in Cu and 20% in Ni. Against less certain measurements it was about 50% in Au and 80% in Mo. Aluminium's coherent twin resisted 9 times as much as in its one measurement, in each of two programs. Earlier studies by this method missed too, as real boundaries in bulk metals resisted more than the calculated ones.", "results": {"r²SCAN": {"specific_resistance_fOhm_m2": 0.321, "conductance_per_fOhm_m2": 1.3, "perfect_crystal's_ballistic_conductance_per_fOhm_m2": 2.23, "percent_of_channels_reflected": 41.8, "program's_estimate_of_the_k_sum's_error_in_the_conductance_percent": 0.8}, "PBEsol": {"specific_resistance_fOhm_m2": 0.329, "conductance_per_fOhm_m2": 1.283, "perfect_crystal's_ballistic_conductance_per_fOhm_m2": 2.22, "percent_of_channels_reflected": 42.2, "program's_estimate_of_the_k_sum's_error_in_the_conductance_percent": 0.8}, "LAK": {"specific_resistance_fOhm_m2": 0.312, "conductance_per_fOhm_m2": 1.322, "perfect_crystal's_ballistic_conductance_per_fOhm_m2": 2.25, "percent_of_channels_reflected": 41.3, "program's_estimate_of_the_k_sum's_error_in_the_conductance_percent": 0.7}}, "range_across_methods_as_percent_of_their_mean": 5.2, "resistivity_that_one_such_boundary_across_a_line_every_10_nm_would_add_uOhm_cm": {"r²SCAN": 3.21, "PBEsol": 3.29, "LAK": 3.12}, "copper_calculated_likewise": {"boundary": "Σ11 (332)[1-10] symmetric tilt boundary", "specific_resistance_fOhm_m2": {"r²SCAN": 0.185, "PBEsol": 0.184, "LAK": 0.188}, "this_boundary's_over_that": {"r²SCAN": 1.7, "PBEsol": 1.8, "LAK": 1.7}}, "the_boundary": {"about": "In r²SCAN, for the clean boundary in the periodic bicrystal. A bond joins atoms within 3.24 Å. An atom is disturbed if its neighbours lie, as a root mean square, over a tenth of the shortest bond from their places in either grain.", "lattice_constants_A": [3.801, 3.801, 3.801], "energy_J_m2": 1.194, "excess_volume_A3_per_A2": 0.24, "repeat's_area_A2": 33.9, "the_boundary's_plane_is": "a glide plane", "disturbed_atoms_per_nm2": 35.4, "net_bonds_missing_per_nm2": 17.7, "shortest_distances_A": {"bicrystal": {"Rh–Rh": 2.46}, "bulk": {"Rh–Rh": 2.69}}}, "its_electrons": {"method": "r²SCAN", "percent_reflected_at_0.15_eV_below_the_Fermi_level_at_it_and_0.15_eV_above": [42, 42, 43], "least_and_most_Bader_charge_e": {"between_the_crystals": {"Rh": [-0.03, 0.02]}, "in_the_lower_crystal": {"Rh": 0.0}}}, "structure": {"repeat_in_the_plane_A": [[2.6874, 0.0, 0.0], [0.0, 12.6052, 0.0]], "lower_crystal": {"fills_the_heights_below_A": 3.363, "vectors_A": [[-2.6874, 0.0, 0.0], [0.0, -12.6052, 0.0], [1.3437, 2.2919, 0.4051]], "atoms_A": [["Rh", 0.672, 2.005, 5.996]]}, "atoms_between_A": [["Rh", 0.672, 0.856, 3.557], ["Rh", 2.016, 3.154, 3.977], ["Rh", 0.672, 5.432, 4.398], ["Rh", 2.016, 7.729, 4.774], ["Rh", 0.672, 10.028, 5.188], ["Rh", 2.016, 12.321, 5.59], ["Rh", 0.672, 2.007, 5.981], ["Rh", 2.016, 4.276, 6.442], ["Rh", 0.672, 6.587, 6.806], ["Rh", 2.016, 8.876, 7.192], ["Rh", 0.672, 11.172, 7.605], ["Rh", 2.016, 0.885, 8.006], ["Rh", 0.672, 3.119, 8.473], ["Rh", 2.016, 5.454, 8.834], ["Rh", 0.672, 7.74, 9.226], ["Rh", 2.016, 10.003, 9.622], ["Rh", 0.672, 12.349, 9.981], ["Rh", 2.016, 1.932, 10.647], ["Rh", 0.672, 4.27, 10.8], ["Rh", 2.016, 6.725, 11.261], ["Rh", 0.672, 8.901, 11.802], ["Rh", 2.016, 11.202, 11.88], ["Rh", 2.016, 4.899, 12.916], ["Rh", 0.672, 2.599, 12.994], ["Rh", 2.016, 0.422, 13.535], ["Rh", 0.672, 10.573, 13.996], ["Rh", 2.016, 8.235, 14.148], ["Rh", 0.672, 6.047, 14.815], ["Rh", 2.016, 3.701, 15.174], ["Rh", 0.672, 1.437, 15.57], ["Rh", 2.016, 11.757, 15.961], ["Rh", 0.672, 9.422, 16.322], ["Rh", 2.016, 7.188, 16.79], ["Rh", 0.672, 4.869, 17.19], ["Rh", 2.016, 2.573, 17.603], ["Rh", 0.672, 0.285, 17.99], ["Rh", 2.016, 10.579, 18.354], ["Rh", 0.672, 8.309, 18.814], ["Rh", 2.016, 6.019, 19.205], ["Rh", 0.672, 3.725, 19.608], ["Rh", 2.016, 1.426, 20.021], ["Rh", 0.672, 11.734, 20.397], ["Rh", 2.016, 9.456, 20.819], ["Rh", 0.672, 7.158, 21.239]], "upper_crystal": {"fills_the_heights_above_A": 21.433, "vectors_A": [[2.6874, 0.0, 0.0], [0.0, 12.6052, 0.0], [-1.3437, -2.2919, 0.4051]], "atoms_A": [["Rh", 2.016, 10.6, 18.394]]}}, "run_times": ["r²SCAN relaxation between two leads, in our DFT code (78 atoms): 12 s on one H100.", "r²SCAN transmission in our DFT code (118 atoms): 163 s on one H200.", "PBEsol transmission in our DFT code (118 atoms): 137 s on one H100.", "LAK transmission in our DFT code (118 atoms): 212 s on one H200."]}